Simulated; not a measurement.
{"formula": "RbGd2CuS4", "space_group": "Cmcm", "property": "relaxed structure and formation energy", "method": {"name": "r²SCAN", "program": "dft", "known_error": "On compounds other than oxides and halides in our tests, it missed measured formation enthalpies by 0.06 eV per atom and volumes by 1.6% on average. Its competing phases and elements may have used any of our builds. Put on one zero, their energies agreed within 0.13 meV per atom in nine of ten, but about one magnetic run in fifty ended in another state."}, "notes": ["A learned potential took the relaxation's first steps, and DFT finished it. No distortion of lower symmetry was looked for, except any that an order of spins or orbitals brings, so the crystal may be unstable against one.", "The hull is built from a list of measured and predicted phases of these elements, in the same method. Most of those were relaxed by a learned potential and then loosely by DFT, which in a few left the potential's cell as it was.", "In our tests the cohesive energies of 22 transition metals missed by 0.4 eV per atom on average, and a compound carries its elements' errors in proportion.", "A label such as S1 counts that element's sites, in the structure's order.", "Our list of phases has no other structure of this formula, so none was compared.", "The gap in r²SCAN is typically 20 to 30% too narrow, by our tests.", "r²SCAN can choose the wrong magnetic order, or give one to a crystal that really has none."], "values": {"formation_energy_eV_per_atom": -1.892, "energy_above_hull_meV_per_atom": 0, "cohesive_energy_eV_per_atom": 4.95, "band_gap_eV": 1.24, "gap_is_direct": false, "least_direct_gap_eV": 1.32, "density_g_per_cm3": 5.13, "volume_Å3_per_atom": 23.96, "magnetic_order": "antiferromagnetic", "kind_of_order_is_decided_in_this_method": true, "net_moment_μB_per_formula_unit": 0.0, "dimensions_of_bonding": 3, "is_polar": false, "nearest_neighbours_Å": {"Cu–S": 2.33, "Gd–S": 2.73, "Rb–S": 3.23}, "neighbours": {"Rb": "8 S (2 at 3.23, 4 at 3.34 and 2 at 3.75 Å) and 3 Cu (2 at 3.73 and 1 at 3.77 Å) [1 more S at 4.38 Å]", "Gd": "6 S at 2.73 to 2.86 Å and 2 Cu at 3.32 Å [GdS₆ octahedron, angles 83 to 95°]", "Cu": "4 S (2 at 2.33 and 2 at 2.35 Å) and 4 Gd at 3.32 Å [CuS₄ tetrahedron, angles 107 to 117°]", "S1": "4 Gd at 2.86 Å and 2 Rb at 3.75 Å", "S2": "2 Cu at 2.35 Å (117° apart), 2 Gd at 2.73 Å and 2 Rb at 3.23 Å", "S3": "1 Cu at 2.33 Å, 3 Gd (2 at 2.74 and 1 at 2.79 Å) and 2 Rb at 3.34 Å"}, "lowest_mixture_of_other_formulas": [{"formula": "Rb2Gd4Cu4S9", "space_group": "C2/m", "share_of_atoms": 0.594, "formation_energy_eV_per_atom": -1.623, "structure_is_from": "the Materials Project"}, {"formula": "RbGdS2", "space_group": "R-3m", "share_of_atoms": 0.25, "formation_energy_eV_per_atom": -2.12, "structure_is_from": "the Materials Project"}, {"formula": "Gd2S3", "space_group": "Pnma", "share_of_atoms": 0.156, "formation_energy_eV_per_atom": -2.356, "structure_is_from": "the Materials Project"}], "energy_above_that_mixture_meV_per_atom": -30}, "measured": ["Measured at 153 K: a = 4.003 Å, b = 13.709 Å and c = 13.815 Å (Yao and Ibers, Acta Crystallographica E, 2004; COD 2204096). The relaxed volume is 1.1% larger. In the measured cell, the relaxed fractional coordinates put every atom within 0.05 Å of its measured place.", "Measured: volume 23.69 Å³/atom (153 K, diffraction)."], "structure": {"cell": {"a": 4.009, "b": 13.836, "c": 13.821}, "sites": [["Rb", "4c", 0, 0.1062, 0.25], ["Gd", "8f", 0, 0.3656, 0.0613], ["Cu", "4c", 0, 0.8339, 0.25], ["S", "4a", 0, 0, 0], ["S", "4c", 0, 0.423, 0.25], ["S", "8f", 0, 0.2601, 0.6103]], "relaxed_in": "r²SCAN", "before_relaxation": {"source": "a measured one from the Crystallography Open Database", "space_group": "Cmcm", "cell": {"a": 4.003, "b": 13.709, "c": 13.815}, "sites": [["Rb", "4c", 0, 0.1076, 0.25], ["Gd", "8f", 0, 0.3658, 0.062], ["Cu", "4c", 0, 0.8348, 0.25], ["S", "4a", 0, 0, 0], ["S", "4c", 0, 0.4262, 0.25], ["S", "8f", 0, 0.2614, 0.6095]]}}, "notes_on_the_results": {"notes": ["Through its 6 S, Gd shares edges with 5 Gd and 2 Cu, and corners with 3 Gd (Gd–S–Gd 146 to 180°) and 1 Cu. Through its 4 S, Cu shares edges with 4 Gd, and corners with 2 Gd and 2 Cu (Cu–S–Cu 117°). That count leaves out Rb.", "The formation energy is relative to bcc Rb, ferromagnetic hcp Gd, fcc Cu and orthorhombic S₈.", "The relaxed crystal is itself among the listed phases, one from the Materials Project, and the Materials Project or the COD lists a sample in its space group.", "The band gap is indirect, from Γ to the zone-boundary point k = (0, 1, 0). The least direct gap lies at the zone-boundary point k = (0, 1, 0). Here k is in the reciprocal axes of the conventional cell."]}, "run_times": {"relaxation_and_ground_state": ["r²SCAN single point, 10 runs (spin-polarised): from 23 s (16 atoms, 24 k-points, light settings) to 70 s (32 atoms, 12 k-points, light settings) on 4 vCPUs (AMD EPYC), summing to 6.9 min.", "r²SCAN single point, 7 runs (spin-polarised): from 12 s (32 atoms, 12 k-points, light settings) to 29 s (16 atoms, 96 k-points) on 16 vCPUs, summing to 2.3 min.", "r²SCAN relaxation (16 atoms, 80 k-points, spin-polarised, 5 steps): 27 s on 16 vCPUs (AMD EPYC).", "r²SCAN single point with band energies, 2 runs (16 atoms, 96 k-points, spin-polarised): 26 s (bands at 10 k-points) and 45 s (bands at 60 k-points) on 16 vCPUs (AMD EPYC).", "Together these used 90 vCPU-minutes."]}}